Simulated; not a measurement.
{"material": "amorphous SrTiO₃ on AlGaAs₂", "family": "amorphous insulators on silicon, germanium and other cubic channels", "design": {"channel": "AlGaAs2", "host": "Sr", "guest": "Ti", "share": 0.5, "nitrogen": 0}, "what": "one cell of amorphous SrTiO₃", "formula": "Sr21Ti21O63", "method": "Quenched from the melt with the learned potential PET-MAD, which also gave the vibrations, and relaxed with its cell in r²SCAN (our DFT code). The gap with vibrations is from one snapshot, so its difference from the gap at rest is noisy. A gap is at Γ. It passes over one filled level for every 20 anions, and up to as many empty ones that are spread over fewer than ten atoms. The optical permittivity is from r²SCAN in VASP.", "check_against_measurements": {"summary": "This method failed its check, against internal photoemission from one group on 12 channels and photoemission from seven groups on silicon. Between channels, a change in the insulator's conduction edge over the channel's valence edge was 0.68 eV off (root mean square), where 0.5 was allowed and predicting no change gives 0.70. A change of insulator was 0.69 eV off for electrons, against 0.64, and 0.87 for holes, against 0.92. Without silica, both were about twice as far off as predicting no change. Against internal photoemission, the conduction edges of insulators other than silica lay 0.5 eV too low on silicon, on average, and 0.5 eV too high on germanium. Barriers for holes were 0.7 eV too high on average, and Al₂O₃'s and HfO₂'s on silicon 0.9 to 2.3 eV too high. Nine of the alloy channels weren't compared, SiGe among them. The channel's gap, which the barrier for electrons subtracts, is unchecked, as are the density, the permittivity and the bonds.", "properties": {}}, "caveats": ["By our own rule, a cell is partly crystallised if its cations' strongest Bragg peak is over half a perfect crystal's. Glassy ones have 0.15 to 0.4 of it, and some lie between.", "The hybrid's gaps of these glasses can miss those of real films by about 2 eV either way. Silica's is 9.9 eV against a measured 8.9 (Afanas'ev and Stesmans, 2000)."], "quench_ps": 13.8, "partly_crystallised": false, "density_g_cm3": 3.804, "optical_permittivity_zz": 3.48, "gap_ev": {"r2scan": 3.809, "hse06": 4.995, "dielectric_dependent_pbe0": 6.03, "dielectric_dependent_pbe0_with_vibrations": 5.505}, "cations": {"Sr": {"anions_around": 6.619, "median_bond_angstrom": 2.582}, "Ti": {"anions_around": 4.81, "median_bond_angstrom": 1.875}}, "largest_force_left_ev_angstrom": 0.032, "structure_from_learned_potential": {"lattice_angstrom": [[11.945, 0.0, 0.0], [0.0, 11.945, 0.0], [0.0, 0.0, 11.945]], "sites_fractional": [["O", 0.2275, 0.6272, 0.8437], ["O", 0.3193, 0.4192, 0.9117], ["O", 0.8251, 0.8035, 0.8208], ["O", 0.0549, 0.7573, 0.9314], ["O", 0.5553, 0.4277, 0.8664], ["O", 0.8289, 0.7588, 0.4448], ["Ti", 0.8815, 0.2091, 0.0707], ["Ti", 0.1462, 0.9701, 0.4468], ["Ti", 0.4733, 0.8639, 0.6815], ["O", 0.9099, 0.4495, 0.3826], ["Sr", 0.7298, 0.2287, 0.435], ["O", 0.192, 0.0358, 0.8605], ["O", 0.4298, 0.3759, 0.137], ["Ti", 0.4389, 0.0519, 0.4334], ["Ti", 0.2324, 0.7056, 0.7175], ["O", 0.7923, 0.0644, 0.3326], ["Sr", 0.8912, 0.6172, 0.8823], ["Ti", 0.4231, 0.1579, 0.0646], ["O", 0.9396, 0.8979, 0.2589], ["O", 0.0948, 0.7096, 0.1421], ["Sr", 0.2216, 0.3892, 0.0827], ["Sr", 0.9558, 0.5556, 0.1751], ["Sr", 0.2576, 0.964, 0.1788], ["O", 0.0869, 0.048, 0.3318], ["O", 0.4579, 0.8906, 0.5352], ["O", 0.384, 0.7359, 0.6878], ["Sr", 0.3031, 0.1253, 0.7092], ["O", 0.8211, 0.6641, 0.076], ["O", 0.4099, 0.9661, 0.78], ["O", 0.4313, 0.9998, 0.0524], ["Sr", 0.6536, 0.0064, 0.1772], ["O", 0.6576, 0.7994, 0.2214], ["O", 0.6902, 0.8461, 0.0032], ["O", 0.5752, 0.6049, 0.0913], ["Ti", 0.6787, 0.7943, 0.8524], ["O", 0.9958, 0.9117, 0.4962], ["Sr", 0.6366, 0.5278, 0.7045], ["O", 0.9861, 0.6545, 0.3554], ["O", 0.9367, 0.2167, 0.3888], ["Sr", 0.036, 0.2178, 0.5769], ["O", 0.0194, 0.4317, 0.6328], ["O", 0.4168, 0.2011, 0.3521], ["O", 0.5998, 0.423, 0.5285], ["Ti", 0.6781, 0.7179, 0.0999], ["Sr", 0.2059, 0.2148, 0.328], ["Sr", 0.1929, 0.4257, 0.744], ["Sr", 0.4047, 0.3227, 0.5225], ["O", 0.1388, 0.8321, 0.7293], ["O", 0.9957, 0.1924, 0.1907], ["O", 0.8247, 0.2916, 0.6053], ["Ti", 0.8722, 0.4321, 0.6332], ["O", 0.2886, 0.174, 0.1292], ["Sr", 0.344, 0.7245, 0.4708], ["Ti", 0.5861, 0.4944, 0.4002], ["O", 0.205, 0.3173, 0.5024], ["O", 0.6195, 0.8356, 0.7057], ["O", 0.8217, 0.4488, 0.776], ["O", 0.1325, 0.2322, 0.7695], ["O", 0.6301, 0.3567, 0.2948], ["O", 0.7208, 0.571, 0.3407], ["O", 0.5614, 0.0066, 0.3636], ["O", 0.379, 0.3287, 0.7169], ["Ti", 0.1316, 0.8892, 0.8754], ["Sr", 0.634, 0.8154, 0.4185], ["O", 0.0652, 0.5278, 0.9963], ["O", 0.2408, 0.5945, 0.3347], ["O", 0.4902, 0.8033, 0.9054], ["O", 0.4543, 0.1252, 0.5619], ["Ti", 0.9262, 0.0656, 0.2729], ["O", 0.7507, 0.2368, 0.0002], ["Sr", 0.9063, 0.8643, 0.0465], ["Ti", 0.396, 0.912, 0.9266], ["O", 0.1426, 0.8126, 0.3854], ["Ti", 0.054, 0.1263, 0.8429], ["O", 0.1653, 0.054, 0.5666], ["O", 0.9727, 0.2126, 0.9459], ["O", 0.4382, 0.1982, 0.9178], ["Ti", 0.1849, 0.7153, 0.2688], ["Ti", 0.9569, 0.3256, 0.2828], ["O", 0.9463, 0.1073, 0.7349], ["O", 0.4444, 0.434, 0.354], ["Sr", 0.8035, 0.241, 0.8088], ["O", 0.2066, 0.6136, 0.6057], ["Ti", 0.4315, 0.3406, 0.8559], ["O", 0.2977, 0.9946, 0.384], ["O", 0.2604, 0.85, 0.9688], ["O", 0.6677, 0.6486, 0.8632], ["O", 0.3155, 0.7806, 0.2396], ["O", 0.5425, 0.1873, 0.154], ["Sr", 0.1148, 0.491, 0.4525], ["Sr", 0.9362, 0.9091, 0.6889], ["Ti", 0.9615, 0.8125, 0.3837], ["Sr", 0.4376, 0.6026, 0.932], ["O", 0.8619, 0.3541, 0.1582], ["Sr", 0.4177, 0.5942, 0.2215], ["Ti", 0.1538, 0.6478, 0.001], ["O", 0.0948, 0.3855, 0.2588], ["O", 0.0021, 0.9664, 0.8964], ["O", 0.281, 0.596, 0.0694], ["Ti", 0.4866, 0.3082, 0.2608], ["Sr", 0.655, 0.3977, 0.0785], ["O", 0.8546, 0.0601, 0.1197], ["Ti", 0.8432, 0.5939, 0.4212], ["O", 0.5199, 0.6339, 0.4218], ["O", 0.8073, 0.5604, 0.5685]]}, "structure_after_r2scan": {"lattice_angstrom": [[11.829, -0.182, -0.029], [-0.182, 11.773, -0.174], [-0.029, -0.174, 12.082]], "sites_fractional": [["O", 0.2257, 0.6274, 0.8446], ["O", 0.3102, 0.4166, 0.9077], ["O", 0.8314, 0.8048, 0.8331], ["O", 0.0527, 0.7535, 0.9338], ["O", 0.5537, 0.4232, 0.8994], ["O", 0.841, 0.7669, 0.4777], ["Ti", 0.884, 0.2028, 0.0659], ["Ti", 0.1573, 0.9782, 0.4312], ["Ti", 0.4844, 0.8747, 0.6846], ["O", 0.8952, 0.4435, 0.3805], ["Sr", 0.74, 0.2587, 0.4238], ["O", 0.1757, 0.0136, 0.7983], ["O", 0.4094, 0.3493, 0.1354], ["Ti", 0.4497, 0.0462, 0.4353], ["Ti", 0.2269, 0.7058, 0.7187], ["O", 0.8011, 0.0937, 0.3222], ["Sr", 0.8829, 0.6098, 0.882], ["Ti", 0.4171, 0.1723, 0.0709], ["O", 0.9271, 0.8966, 0.27], ["O", 0.0839, 0.7041, 0.1416], ["Sr", 0.193, 0.3673, 0.063], ["Sr", 0.9404, 0.5541, 0.178], ["Sr", 0.2631, 0.9596, 0.1708], ["O", 0.1092, 0.0394, 0.3044], ["O", 0.476, 0.8978, 0.5393], ["O", 0.376, 0.7572, 0.6871], ["Sr", 0.3092, 0.129, 0.6985], ["O", 0.8093, 0.6513, 0.0714], ["O", 0.4286, 0.9863, 0.7799], ["O", 0.4454, 0.0091, 0.0547], ["Sr", 0.6536, 0.0121, 0.1722], ["O", 0.6701, 0.8045, 0.2217], ["O", 0.6886, 0.8437, 0.005], ["O", 0.5585, 0.6112, 0.0948], ["Ti", 0.6805, 0.7946, 0.8527], ["O", 0.0053, 0.9376, 0.4916], ["Sr", 0.6224, 0.4922, 0.7207], ["O", 0.9761, 0.6554, 0.3587], ["O", 0.9748, 0.2207, 0.3877], ["Sr", 0.0354, 0.211, 0.583], ["O", 0.0181, 0.426, 0.6454], ["O", 0.4171, 0.1944, 0.3508], ["O", 0.5952, 0.4387, 0.5237], ["Ti", 0.6725, 0.7185, 0.1003], ["Sr", 0.2036, 0.2262, 0.3367], ["Sr", 0.204, 0.4251, 0.7294], ["Sr", 0.4094, 0.3244, 0.5223], ["O", 0.1149, 0.8091, 0.7311], ["O", 0.0032, 0.1943, 0.1843], ["O", 0.8232, 0.2818, 0.6052], ["Ti", 0.8703, 0.4251, 0.6455], ["O", 0.279, 0.1623, 0.1283], ["Sr", 0.3383, 0.7436, 0.4694], ["Ti", 0.5766, 0.5062, 0.3964], ["O", 0.2088, 0.3336, 0.5215], ["O", 0.6326, 0.851, 0.7124], ["O", 0.8116, 0.4323, 0.7846], ["O", 0.1383, 0.2307, 0.7753], ["O", 0.6256, 0.3762, 0.2904], ["O", 0.7172, 0.5909, 0.3587], ["O", 0.5717, 0.0069, 0.3622], ["O", 0.4123, 0.3443, 0.7186], ["Ti", 0.1321, 0.8864, 0.8811], ["Sr", 0.6424, 0.812, 0.4147], ["O", 0.0472, 0.5181, 0.9952], ["O", 0.2295, 0.5955, 0.3391], ["O", 0.4931, 0.8117, 0.8975], ["O", 0.4663, 0.132, 0.5589], ["Ti", 0.9341, 0.0679, 0.2665], ["O", 0.7497, 0.2195, 0.9968], ["Sr", 0.9092, 0.8579, 0.0518], ["Ti", 0.4109, 0.9297, 0.9227], ["O", 0.135, 0.8107, 0.3896], ["Ti", 0.0594, 0.1155, 0.839], ["O", 0.1889, 0.0878, 0.53], ["O", 0.9738, 0.2113, 0.9433], ["O", 0.4146, 0.1934, 0.9208], ["Ti", 0.1736, 0.7117, 0.27], ["Ti", 0.9635, 0.3246, 0.2792], ["O", 0.9478, 0.0842, 0.739], ["O", 0.4343, 0.4309, 0.3518], ["Sr", 0.8049, 0.2194, 0.8081], ["O", 0.2083, 0.6106, 0.605], ["Ti", 0.4281, 0.3392, 0.8663], ["O", 0.3138, 0.9649, 0.3873], ["O", 0.2684, 0.8733, 0.9606], ["O", 0.6598, 0.6459, 0.8496], ["O", 0.3052, 0.7741, 0.2341], ["O", 0.5494, 0.1955, 0.1559], ["Sr", 0.1089, 0.4934, 0.4608], ["Sr", 0.9236, 0.881, 0.6684], ["Ti", 0.9624, 0.8198, 0.3925], ["Sr", 0.4292, 0.6084, 0.935], ["O", 0.8617, 0.3471, 0.1553], ["Sr", 0.3985, 0.5841, 0.2208], ["Ti", 0.1422, 0.6377, 0.0008], ["O", 0.0961, 0.3958, 0.2574], ["O", 0.0389, 0.9831, 0.9494], ["O", 0.2677, 0.5846, 0.0662], ["Ti", 0.4827, 0.3051, 0.2618], ["Sr", 0.6594, 0.3877, 0.0782], ["O", 0.8608, 0.0523, 0.1183], ["Ti", 0.845, 0.5938, 0.4342], ["O", 0.5054, 0.6434, 0.4085], ["O", 0.8194, 0.556, 0.5809]]}, "run_times": ["r²SCAN and HSE06 on the channel's crystal in our DFT code (8 atoms): 41 s on 16 vCPUs (AMD EPYC).", "melt, quench and vibrations of the glass with PET-MAD, 6 runs (105 atoms): 3,037 to 3,179 s each on 4 vCPUs (AMD EPYC).", "r²SCAN relaxation of the glass in our DFT code, 6 runs (105 atoms): 158 to 1,038 s each on 16 vCPUs (AMD EPYC, Intel Xeon).", "levels of the glass in our DFT code, once with HSE06 and twice with dielectric-dependent PBE0, 6 runs (105 atoms): 430 to 1,844 s each on 16 vCPUs (AMD EPYC, Intel Xeon).", "melt and quench of the insulator on the channel with PET-MAD, 10 runs (230 atoms): 1,065 to 1,480 s each on 16 vCPUs (AMD EPYC).", "r²SCAN relaxation of the stack in our DFT code, 10 runs (230 atoms): 294 to 500 s each on 16 vCPUs (AMD EPYC, Intel Xeon)."]}